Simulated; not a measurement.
{"formula": "CsBiGeO4", "space_group": "P2_1/m", "property": "band gap", "method": {"name": "HSE06, without phonons or spin–orbit coupling, but for the values that name the coupling", "program": "dft", "known_error": "In our tests on 56 compounds of Tl, Pb or Bi, HSE06 without spin–orbit coupling missed the measured gap by 0.5 eV on average, and was usually too wide."}, "notes": ["HSE06's band edges were sought on its k-mesh, at points where the ground state's bands lie at or near their edges, and where its own levels pointed to a narrower gap. So a place that symmetry doesn't fix is usually taken from those bands, and is only rough.", "The change that spin–orbit coupling makes to the gap is from HSE06 made self-consistent with it.", "In our tests on 16 gaps under 4 eV, HSE06 with the coupling was 0.2 eV narrower than measured on average, and it can be 1 eV narrower in an ionic crystal.", "Coordinates of k are in the reciprocal axes of the conventional cell."], "structure": {"cell": {"a": 6.384, "b": 5.88, "c": 7.933, "beta": 108.67}, "sites": [["Cs", "2e", 0.2112, 0.25, 0.4586], ["Bi", "2e", 0.2704, 0.25, 0.9737], ["Ge", "2e", 0.7661, 0.25, 0.8402], ["O", "2e", 0.9071, 0.25, 0.6877], ["O", "2e", 0.9754, 0.25, 0.0529], ["O", "4f", 0.4085, 0.5118, 0.1698]], "relaxed_in": "r²SCAN", "starting_structure": "a calculated one from the Alexandria database"}, "values": {"band_gap_eV": 4.71, "gap_type": "indirect", "valence_top_at": "near k = (0.5, 0.3, 0)", "conduction_bottom_at": "near k = (0.5, 0.33, −0.5)", "least_direct_gap_eV": 4.75, "least_direct_gap_at": "near k = (0.5, 0.33, −0.5)", "band_gap_with_spin_orbit_eV": 4.3, "least_direct_gap_with_spin_orbit_eV": 4.34}, "ground_state": {"method": "r²SCAN", "program": "dft", "energy_above_hull_meV_per_atom": 24, "band_gap_eV": 3.92, "band_gap_with_spin_orbit_eV": 3.51, "magnetic_order": "none"}, "run_times": {"this_property": ["HSE06 single point with band energies, 2 runs (14 atoms): 9 s (18 k-points, bands at 3 k-points) and 13 s (24 k-points, bands at 7 k-points) on 16 vCPUs (Intel Xeon).", "HSE06+SOC single point with band energies (14 atoms, 18 k-points, bands at 3 k-points): 89 s on 16 vCPUs (Intel Xeon).", "Together these used 30 vCPU-minutes."]}}